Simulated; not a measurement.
{"formula": "Pb2MnO4", "space_group": "P-42_1c", "property": "magnetic ground state among collinear orders", "method": {"name": "r²SCAN+U (U = 1.7 eV on Mn)", "program": "dft", "known_error": "On oxides and halides with a U in our tests, it told rightly whether a magnet has a net moment or is an antiferromagnet in 158 of 184, missed measured ordered moments by 0.3 μB on average, and gave an order to 10 of 11 that really have none. Its competing phases and elements may have used any of our builds. Put on one zero, their energies agreed within 0.13 meV per atom in nine of ten, but about one magnetic run in fifty ended in another state."}, "notes": ["The moments are spins alone, and a site's is that within a sphere whose radius is about 0.4 of its atom's shortest bond.", "A label such as O4 counts that element's sites, in the structure's order.", "The values with spin–orbit coupling rest on a further run, with no atom moved and the spins started along c. All the others leave it out.", "In our tests on oxides, the gap in r²SCAN with a U missed measured ones by 0.5 eV on average, and was about as often too wide as too narrow."], "caution": "Some of these results are doubtful; see the notes after them.", "structure": {"cell": {"a": 12.909, "c": 5.135}, "sites": [["Pb", "8e", 0.0015, 0.3292, 0.2052], ["Pb", "8e", 0.0771, 0.124, 0.7551], ["Mn", "8e", 0.1969, 0.7735, 0.7629], ["O", "8e", 0.0614, 0.7746, 0.9006], ["O", "8e", 0.0862, 0.1889, 0.3444], ["O", "8e", 0.1443, 0.7228, 0.4357], ["O", "8e", 0.1733, 0.2579, 0.9227]], "relaxed_in": "r²SCAN+U (U = 1.7 eV on Mn)", "starting_structure": "a measured one from the Crystallography Open Database"}, "values": {"magnetic_order": "antiferromagnetic", "kind_of_order_is_decided_in_this_method": true, "net_moment_μB_per_formula_unit": 0.0, "site_moments_μB": {"Mn": [2.61, -2.61], "O4": [0.04, -0.04]}, "with_spin_orbit": {"sizes_of_spin_moments_μB": {"Mn": 2.61}}, "without_it_on_the_same_k_points": {"sizes_of_spin_moments_μB": {"Mn": 2.61}}, "list_of_orders": [{"order": "the ground state's order (spins opposed in none of the Mn–Mn pairs at 2.92 Å, half at 6.00 Å and half at 6.48 Å)", "energy_meV_per_magnetic_atom": -1.1}, {"order": "spins opposed in none of the Mn–Mn pairs at 2.92 Å, all at 6.00 Å and all at 6.48 Å", "energy_meV_per_magnetic_atom": -0.3}, {"order": "parallel spins", "energy_meV_per_magnetic_atom": 0}, {"order": "spins opposed in 1/4 of the Mn–Mn pairs at 2.92 Å, half at 6.00 Å and 3/4 at 6.48 Å", "energy_meV_per_magnetic_atom": 0.3}, {"order": "spins opposed in all of the Mn–Mn pairs at 2.92 Å, half at 6.00 Å and half at 6.48 Å", "energy_meV_per_magnetic_atom": 3.7}]}, "measured": ["The measured magnetic order is antiferromagnetic, non-collinear (quoted by Radaelli and Gurung, arXiv:2501.02947, 2025).", "A real order can be non-collinear, or repeat over a longer distance than any of the few arrangements that are calculated."], "ground_state": {"method": "r²SCAN+U", "program": "dft", "energy_above_hull_meV_per_atom": 4}, "notes_on_the_results": {"notes": ["By their coarse meshes of k-points, the list's energies can be several meV off.", "Spins are parallel out to 5.13 Å, and opposed in half of the Mn–Mn pairs at 6.00 Å and in half at 6.11 Å.", "This is the lowest state found from 29 collinear starts. The list's distances and energies, per Mn, are from rougher runs with fewer k-points, on the structure relaxed from parallel spins. With the full k-points, and relaxed only where that promised a gain, this state lies 1.1 meV per Mn below parallel spins. Relaxing this order promised next to no gain, so its structure is the one to which the parallel start relaxed. The list leaves out further states, from +0.3 up."]}}